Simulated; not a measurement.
{"formula": "VNi3Pt6", "space_group": "P2_1/m", "property": "electric field gradients and quadrupole couplings", "method": {"name": "r²SCAN", "program": "our DFT code", "known_error": "These runs use our DFT code's usual PAW data, as the ground state did."}, "notes": ["The gradients are for atoms at rest. Vzz is the tensor's principal value of largest size. A coupling is the size of eQVzz/h, for the isotope's tabulated quadrupole moment Q (Stone, IAEA, INDC(NDS)-0833, 2021). A site's number counts its element's sites in the structure's order.", "Spin–orbit coupling is left out, which can move the gradients at and beside Pt. In our tests it moved some heavy elements' by next to nothing, and Bi's in Bi₂Se₃ by over half.", "The gradients are those of the magnetic state, whose order, uneven filling of the orbitals or slight distortion can give a site a gradient or an asymmetry that the structure's symmetry forbids. Where it makes a site's atoms differ, the largest is given. An NQR line leaves out the hyperfine field of that order, which would split it.", "The remaining notes are on the crystal's structure and ground state.", "r²SCAN can give a metal moments that are too large, or that the real one lacks, and can choose the wrong order."], "caution": "Some of these results are doubtful; see the notes after them.", "values": {"sites": {"V": {"Vzz_1e21_V_per_m2": -1.22, "asymmetry": 0.26, "isotope": "51V", "quadrupole_coupling_size_MHz": 1.53, "highest_NQR_line_MHz": 0.326}, "Ni1": {"Vzz_1e21_V_per_m2": 2.76, "asymmetry": 0.24, "isotope": "61Ni", "quadrupole_coupling_size_MHz": 10.8, "highest_NQR_line_MHz": 5.45}, "Ni2": {"Vzz_1e21_V_per_m2": 4.35, "asymmetry": 0.73, "isotope": "61Ni", "quadrupole_coupling_size_MHz": 17.0, "highest_NQR_line_MHz": 9.24}, "Ni3": {"Vzz_1e21_V_per_m2": 2.15, "asymmetry": 0.97, "isotope": "61Ni", "quadrupole_coupling_size_MHz": 8.42, "highest_NQR_line_MHz": 4.82}, "Pt1": {"Vzz_1e21_V_per_m2": 10.0, "asymmetry": 0.51, "Vzz_axis": "at 55° to its shortest bond (to Ni)"}, "Pt2": {"Vzz_1e21_V_per_m2": -4.96, "asymmetry": 0.84, "Vzz_axis": "along b"}, "Pt3": {"Vzz_1e21_V_per_m2": 4.73, "asymmetry": 0.81, "Vzz_axis": "at 47° to its shortest bond (to Ni)"}, "Pt4": {"Vzz_1e21_V_per_m2": 9.46, "asymmetry": 0.38, "Vzz_axis": "at 48° to its shortest bond (to Ni)"}, "Pt5": {"Vzz_1e21_V_per_m2": -8.78, "asymmetry": 0.37, "Vzz_axis": "at 88° to its shortest bond (to V)"}, "Pt6": {"Vzz_1e21_V_per_m2": 2.74, "asymmetry": 0.42, "Vzz_axis": "at 57° to its shortest bond (to Ni)"}}}, "structure": {"cell": {"a": 8.358, "b": 3.854, "c": 8.609, "beta": 91.89}, "sites": [["V", "2e", 0.0563, 0.25, 0.3915], ["Ni", "2e", 0.2543, 0.25, 0.9996], ["Ni", "2e", 0.4489, 0.25, 0.6033], ["Ni", "2e", 0.6504, 0.25, 0.1935], ["Pt", "2e", 0.1518, 0.25, 0.6967], ["Pt", "2e", 0.3623, 0.25, 0.3091], ["Pt", "2e", 0.5429, 0.25, 0.9003], ["Pt", "2e", 0.7461, 0.25, 0.491], ["Pt", "2e", 0.8462, 0.25, 0.7941], ["Pt", "2e", 0.9445, 0.25, 0.0998]], "relaxed_in": "r²SCAN", "starting_structure": "a calculated one from the Alexandria database"}, "ground_state": {"method": "r²SCAN", "program": "our DFT code", "energy_above_hull_meV_per_atom": 33, "magnetic_order": "ferrimagnetic"}, "notes_on_the_results": {"notes": ["By Löwdin's projections in our DFT code, Pt1's d orbitals hold 8.95 electrons, and dxy + dx²−y² − (dxz + dyz)/2 − dz² is −0.05, with z along the axis of Vzz; Pt4's d orbitals hold 8.97 electrons, and dxy + dx²−y² − (dxz + dyz)/2 − dz² is −0.05, with z along the axis of Vzz; Pt5's d orbitals hold 8.97 electrons, and dxy + dx²−y² − (dxz + dyz)/2 − dz² is +0.01, with z along the axis of Vzz. These counts move charge from anions to cations, so they compare only between sites with like neighbours, and to about 0.03 electron. A positive imbalance makes Vzz more positive, but uneven p orbitals, which aren't counted, often outweigh it.", "The gradient at Pt1, Pt2, Pt3, Pt4, Pt5 and Pt6 is what is left of large parts that cancel.", "The gradient at Ni1, Ni2 and Ni3 is less sure than the known error says. In our repeats of gradients over 0.3 × 10²¹ V/m² that passed our other checks, our DFT code's and VASP's sizes differed by over a quarter at 17 of 48 sites of Ni, against 4% of the sites of most other elements.", "At V, Ni1, Ni2 and Ni3, a coarser mesh of k-points may change the gradient by up to a quarter, or by 0.04 × 10²¹ V/m² where it is small.", "We haven't compared a gradient at Pt1, Pt2, Pt3, Pt4, Pt5 and Pt6 with measurement, so the known error doesn't cover it.", "Where the asymmetry is near 1, Vzz's sign and axis say little."]}, "run_times": {"this_property": ["Our DFT code, r²SCAN single point with electric field gradients (20 atoms, 720 k-points, spin-polarised): 6.6 min on 16 vCPUs (Intel Xeon).", "Our DFT code, r²SCAN single point with electric field gradients on a coarser k-mesh as a check (20 atoms, 330 k-points, spin-polarised): 2.6 min on 16 vCPUs (Intel Xeon).", "Our DFT code, r²SCAN single point (20 atoms, 330 k-points, spin-polarised): 5.6 min on 16 vCPUs (Intel Xeon).", "Together these used 3.9 vCPU-hours."]}}